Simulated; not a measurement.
{"material": "amorphous SiO₂/largely crystalline HfO₂ with an oxide layer of 75% Th and 25% B", "family": "dipole layers between amorphous silica and largely crystalline hafnia", "design": {"dopant": "B", "codopant": "Th", "share": 75}, "added_cations_1e14_per_cm2": {"B": 1.81, "Th": 5.44}, "method": "Learned potentials made this structure. NEP89 quenched the two films, and PET-MAD relaxed them, and then, with every mass set to 25 u, melted the middle of the stack at 5000 K, held it at 3200 K for 4.5 ps, cooled it to 1400 K in 9 ps and then to 100 K, and relaxed it. r²SCAN at 500 eV (PAW, Γ point, dipole correction) then relaxed it for up to 12 steps, towards 0.12 eV/Å. Atoms tagged 0 stayed where the potentials put them, and those tagged 2 moved as one body. The undoped stacks' and crystalline oxides' values were calculated beforehand in the DFT code, with the same PAW files. A threshold shift is the vacuum step of a blank, which is the same stack with a layer of HfO₂, less this stack's.", "check_against_measurements": "This method missed its check: for six elements, differences between mean shifts were 0.32 V off, where 0.25 was allowed and predicting no change gives 0.44. That supports a large change's direction, and not its size. The other quantities are unchecked. No measured shift was compared for B. No measured shift was compared for Th.", "limits": "There is no silicon channel, gate metal or fixed charge, and the layer was put at the interface by hand. The potentials have no explicit long-range electrostatics. PET-MAD's energies favour large dipoles more than r²SCAN's do, so it probably exaggerates differences between layers. The slab's free faces can set its gap. The melt's height is fixed by an assumed volume for each oxide, which the added thickness mostly repeats.", "note": "This is one small glass. Its step scatters from glass to glass by 0.6 to 1.2 V, depending on the layer, so only the mean of many is a prediction. A state's shares are as the DFT code divides it among the atoms, and another division would give other shares.", "zero_of_the_shifts": "The blank only adds HfO₂ to HfO₂, which should shift nothing, yet its vacuum step lies 0.26 ± 0.05 V from that of the stack with no layer, for an unknown cause. So the zero of these shifts is unsure by about that much, and those from the blank were mostly more negative than the measured ones.", "threshold_shift_of_all_cells_V": {"mean": -0.376, "standard_error": 0.064, "cells": 128, "mean_from_the_stack_with_no_layer": -0.111}, "r2SCAN": {"vacuum_step_hafnia_less_silica_eV": -1.264, "slab_gap_eV": 4.292, "highest_filled_state_shares": {"O": 0.95, "Si": 0.0, "Hf": 0.05, "Th": 0.0, "B": 0.0}, "lowest_empty_state_shares": {"O": 0.4, "Si": 0.01, "Hf": 0.16, "Th": 0.42, "B": 0.01}, "threshold_shift_V": -0.642, "largest_force_left_eV_per_angstrom": 0.076, "dopants": {"B": {"effective_coordination_number": 2.98, "oxygen_bond_angstrom": 1.368, "share_of_its_oxygens_on_Si": 0.5, "share_of_its_oxygens_on_Hf": 0.17}, "Th": {"effective_coordination_number": 5.64, "oxygen_bond_angstrom": 2.34, "share_of_its_oxygens_on_Si": 0.31, "share_of_its_oxygens_on_Hf": 0.59}}, "Si_O_Si_bridges": 43, "oxygens_on_one_Si": 10, "O_O_bonds": 0}, "structure_from_the_learned_potentials": {"cell_angstrom": [10.5, 10.5, 30.0], "elements": "O O O O O Si O Si O O O O Si O Si O Si O Si O O O O Si O Si Si Si O Si O O O Si O Si Si O Si Si O O Si O O Si O Si O O O O O O O Si Si O O O O Si O O O O O O Si O O Si O Hf O O O O Hf Hf O O Hf O O Hf O O Hf O Hf O O O O O Hf O Hf O O O O O O O Hf O O O Hf Hf Hf O O Hf O Hf Hf O O O Hf Hf Hf O O O O O O Hf Hf Hf O O Hf O O O O O O Hf O O O Th Th Th O B O O Th Th O O O B O O O O Th O O", "tags": "00010111010101100110000000010110111000000010110111001100010111111011110112222121121122112121222212112222122121122112121222111122211211121111121211111111111111111111111", "positions_angstrom": [[1.98, 3.914, 8.156], [7.871, 2.614, 8.274], [5.545, 5.747, 6.778], [5.152, 7.749, 10.572], [4.013, 0.08, 6.197], [0.628, 0.05, 13.735], [3.516, 5.798, 10.198], [10.204, 5.946, 11.375], [9.98, 6.447, 5.396], [8.039, 2.56, 13.09], [4.756, 4.007, 8.545], [5.513, 1.025, 11.201], [0.583, 4.335, 8.885], [6.802, 9.5, 10.469], [1.512, 7.855, 12.695], [0.914, 9.46, 9.135], [7.845, 2.907, 6.658], [1.749, 1.0, 14.401], [2.379, 10.106, 9.642], [8.814, 4.104, 6.137], [8.344, 1.584, 5.823], [6.611, 7.559, 8.455], [1.002, 4.284, 5.742], [5.262, 9.753, 6.814], [1.362, 9.98, 6.621], [8.335, 0.04, 6.345], [10.143, 5.045, 6.236], [8.713, 1.32, 12.255], [5.351, 8.254, 6.19], [6.721, 5.347, 14.15], [10.17, 0.994, 12.836], [2.798, 0.661, 8.449], [8.689, 6.258, 10.801], [6.302, 10.244, 11.856], [1.408, 9.457, 12.822], [9.176, 7.733, 6.034], [5.084, 4.227, 6.976], [10.095, 8.07, 7.331], [2.203, 3.553, 6.568], [0.196, 9.522, 7.686], [6.27, 3.27, 6.408], [4.989, 9.603, 8.401], [4.018, 1.673, 11.448], [9.394, 0.018, 7.6], [8.772, 1.434, 10.643], [4.561, 4.527, 10.044], [2.123, 1.965, 6.263], [3.614, 7.347, 10.728], [7.774, 0.025, 12.594], [6.019, 5.14, 10.425], [6.756, 10.362, 6.685], [8.835, 9.25, 5.416], [3.034, 7.408, 12.256], [5.484, 9.686, 13.147], [10.26, 2.956, 9.058], [2.582, 0.539, 6.85], [6.294, 7.138, 6.907], [2.937, 8.601, 9.955], [7.734, 7.048, 6.226], [5.418, 6.203, 14.438], [8.211, 3.832, 10.576], [7.489, 5.176, 11.08], [8.037, 5.946, 14.987], [10.199, 5.224, 12.826], [2.859, 0.612, 10.869], [10.331, 5.324, 7.838], [4.035, 3.21, 10.852], [0.606, 5.092, 10.308], [8.765, 2.683, 9.609], [7.199, 5.333, 12.636], [3.7, 4.014, 6.159], [5.893, 8.642, 9.441], [5.373, 4.859, 20.863], [1.772, 7.31, 23.076], [5.269, 0.627, 24.604], [0.021, 0.941, 22.778], [5.268, 3.434, 24.542], [3.16, 5.076, 19.312], [8.772, 2.06, 23.072], [1.733, 1.568, 18.853], [3.745, 2.359, 18.86], [1.769, 0.628, 24.599], [3.788, 3.578, 20.551], [10.22, 9.763, 14.862], [5.273, 8.688, 24.55], [5.272, 7.312, 23.081], [5.79, 10.328, 16.604], [1.771, 2.697, 20.754], [3.522, 9.976, 24.176], [1.983, 7.547, 20.849], [0.023, 9.978, 24.174], [0.332, 0.022, 18.982], [3.521, 0.942, 22.784], [8.772, 5.875, 24.602], [5.267, 5.874, 24.604], [7.025, 8.72, 22.599], [8.991, 0.908, 18.933], [0.021, 6.194, 22.782], [1.739, 2.618, 15.711], [8.473, 4.723, 20.03], [1.77, 5.874, 24.597], [3.521, 6.195, 22.782], [1.768, 3.435, 24.537], [7.021, 6.195, 22.789], [10.439, 3.285, 15.304], [3.515, 3.464, 22.587], [0.019, 4.724, 24.166], [1.903, 3.351, 17.599], [0.021, 8.715, 22.596], [7.687, 8.01, 16.133], [1.784, 6.693, 19.012], [3.517, 4.724, 24.168], [5.27, 2.06, 23.075], [9.0, 0.274, 17.028], [5.306, 2.206, 20.913], [7.022, 9.978, 24.18], [8.732, 2.258, 20.93], [1.77, 2.059, 23.068], [6.97, 8.511, 20.511], [1.774, 8.686, 24.545], [8.77, 3.436, 24.54], [0.016, 3.466, 22.583], [5.139, 6.132, 19.178], [3.88, 3.901, 17.38], [10.261, 3.657, 20.482], [0.326, 5.397, 19.596], [7.019, 3.469, 22.589], [7.021, 0.945, 22.79], [8.773, 8.687, 24.554], [7.696, 9.96, 19.393], [9.01, 6.218, 17.061], [7.019, 4.725, 24.173], [6.909, 3.469, 20.328], [3.547, 8.863, 20.496], [8.69, 7.495, 20.915], [8.776, 0.628, 24.601], [9.075, 6.538, 19.167], [1.704, 7.048, 16.957], [5.36, 9.87, 20.424], [5.197, 7.446, 20.934], [2.992, 10.453, 19.414], [3.53, 8.718, 22.594], [0.055, 7.849, 18.68], [8.772, 7.314, 23.082], [10.323, 2.521, 18.886], [1.338, 7.147, 14.144], [6.97, 7.045, 18.994], [7.709, 10.076, 15.376], [4.218, 0.434, 14.746], [0.057, 5.368, 15.0], [6.6, 1.454, 14.655], [8.159, 6.756, 16.138], [0.45, 7.379, 11.582], [3.865, 1.764, 13.033], [5.422, 0.71, 18.715], [3.472, 6.888, 15.378], [5.61, 4.111, 18.597], [6.604, 3.784, 14.595], [3.692, 7.676, 18.861], [7.075, 2.602, 14.099], [1.754, 0.861, 16.941], [4.464, 5.836, 17.122], [2.314, 4.66, 15.359], [7.219, 2.061, 18.821], [0.778, 9.344, 16.982], [3.918, 2.44, 15.994], [3.066, 9.104, 15.604]]}, "structure_after_r2SCAN": {"cell_angstrom": [10.5, 10.5, 30.0], "elements": "O O O O O Si O Si O O O O Si O Si O Si O Si O O O O Si O Si Si Si O Si O O O Si O Si Si O Si Si O O Si O O Si O Si O O O O O O O Si Si O O O O Si O O O O O O Si O O Si O Hf O O O O Hf Hf O O Hf O O Hf O O Hf O Hf O O O O O Hf O Hf O O O O O O O Hf O O O Hf Hf Hf O O Hf O Hf Hf O O O Hf Hf Hf O O O O O O Hf Hf Hf O O Hf O O O O O O Hf O O O Th Th Th O B O O Th Th O O O B O O O O Th O O", "tags": "00010111010101100110000000010110111000000010110111001100010111111011110112222121121122112121222212112222122121122112121222111122211211121111121211111111111111111111111", "positions_angstrom": [[1.98, 3.914, 8.156], [7.871, 2.614, 8.274], [5.545, 5.747, 6.778], [5.125, 7.729, 10.571], [4.013, 0.08, 6.197], [0.597, 0.036, 13.604], [3.502, 5.761, 10.198], [10.151, 5.948, 11.279], [9.98, 6.447, 5.396], [7.964, 2.512, 12.986], [4.756, 4.007, 8.545], [5.537, 0.984, 11.171], [0.583, 4.335, 8.885], [6.815, 9.445, 10.455], [1.418, 7.833, 12.619], [0.914, 9.46, 9.135], [7.845, 2.907, 6.658], [1.739, 0.956, 14.258], [2.387, 10.081, 9.628], [8.814, 4.104, 6.137], [8.344, 1.584, 5.823], [6.611, 7.559, 8.455], [1.002, 4.284, 5.742], [5.262, 9.753, 6.814], [1.362, 9.98, 6.621], [8.335, 0.04, 6.345], [10.143, 5.045, 6.236], [8.687, 1.293, 12.178], [5.351, 8.254, 6.19], [6.594, 5.277, 14.016], [10.164, 1.021, 12.727], [2.798, 0.661, 8.449], [8.664, 6.245, 10.641], [6.309, 10.196, 11.825], [1.363, 9.442, 12.682], [9.176, 7.733, 6.034], [5.084, 4.227, 6.976], [10.095, 8.07, 7.331], [2.203, 3.553, 6.568], [0.196, 9.522, 7.686], [6.27, 3.27, 6.408], [4.989, 9.603, 8.401], [4.04, 1.628, 11.427], [9.394, 0.018, 7.6], [8.737, 1.386, 10.57], [4.546, 4.492, 10.049], [2.123, 1.965, 6.263], [3.586, 7.314, 10.705], [7.79, -0.025, 12.548], [5.994, 5.103, 10.447], [6.756, 10.362, 6.685], [8.835, 9.25, 5.416], [2.953, 7.372, 12.22], [5.497, 9.622, 13.106], [10.26, 2.956, 9.058], [2.582, 0.539, 6.85], [6.294, 7.138, 6.907], [2.928, 8.556, 9.9], [7.734, 7.048, 6.226], [5.304, 6.17, 14.224], [8.209, 3.81, 10.575], [7.488, 5.172, 11.031], [7.837, 5.671, 15.045], [10.092, 5.208, 12.71], [2.887, 0.557, 10.861], [10.331, 5.324, 7.838], [4.034, 3.162, 10.834], [0.632, 5.099, 10.29], [8.765, 2.675, 9.597], [7.275, 5.432, 12.588], [3.7, 4.014, 6.159], [5.874, 8.621, 9.437], [5.413, 4.66, 20.698], [1.798, 7.094, 22.914], [5.295, 0.411, 24.442], [0.047, 0.725, 22.616], [5.294, 3.218, 24.38], [3.213, 4.884, 19.178], [8.798, 1.844, 22.909], [1.763, 1.394, 18.685], [3.784, 2.172, 18.717], [1.795, 0.412, 24.437], [3.824, 3.388, 20.408], [10.186, 9.743, 14.708], [5.299, 8.472, 24.388], [5.298, 7.096, 22.919], [5.758, 10.217, 16.468], [1.8, 2.502, 20.595], [3.548, 9.76, 24.014], [2.019, 7.322, 20.702], [0.049, 9.762, 24.012], [0.375, -0.151, 18.857], [3.547, 0.726, 22.622], [8.798, 5.659, 24.439], [5.293, 5.658, 24.442], [7.051, 8.504, 22.437], [9.024, 0.72, 18.824], [0.047, 5.978, 22.62], [1.688, 2.558, 15.566], [8.517, 4.532, 19.886], [1.796, 5.658, 24.435], [3.547, 5.979, 22.619], [1.794, 3.219, 24.375], [7.047, 5.979, 22.627], [10.356, 3.163, 15.248], [3.541, 3.248, 22.425], [0.045, 4.508, 24.004], [1.95, 3.235, 17.454], [0.047, 8.499, 22.434], [7.703, 7.898, 15.883], [1.808, 6.483, 18.858], [3.543, 4.508, 24.006], [5.296, 1.844, 22.913], [9.023, 0.057, 16.94], [5.349, 2.007, 20.746], [7.049, 9.762, 24.018], [8.77, 2.049, 20.768], [1.796, 1.843, 22.906], [6.981, 8.306, 20.358], [1.8, 8.47, 24.383], [8.796, 3.22, 24.378], [0.042, 3.25, 22.421], [5.166, 5.951, 19.016], [3.947, 3.71, 17.26], [10.295, 3.455, 20.318], [0.362, 5.188, 19.432], [7.045, 3.253, 22.427], [7.047, 0.729, 22.628], [8.799, 8.471, 24.391], [7.698, 9.794, 19.292], [9.019, 6.175, 16.931], [7.045, 4.509, 24.011], [6.953, 3.287, 20.154], [3.557, 8.66, 20.332], [8.703, 7.292, 20.767], [8.802, 0.412, 24.439], [9.126, 6.358, 19.036], [1.665, 6.832, 16.803], [5.363, 9.651, 20.319], [5.209, 7.227, 20.769], [3.033, 10.247, 19.216], [3.556, 8.502, 22.432], [0.107, 7.666, 18.596], [8.798, 7.098, 22.92], [10.356, 2.339, 18.716], [1.178, 7.134, 14.06], [6.994, 6.872, 18.826], [7.718, 10.019, 15.246], [4.164, 0.308, 14.688], [-0.052, 5.258, 14.878], [6.57, 1.395, 14.579], [8.088, 6.627, 16.029], [0.37, 7.389, 11.489], [3.898, 1.7, 13.007], [5.451, 0.52, 18.616], [3.359, 6.716, 15.227], [5.681, 3.941, 18.436], [6.345, 3.699, 14.3], [3.708, 7.486, 18.693], [6.952, 2.53, 13.945], [1.723, 0.74, 16.777], [4.441, 5.641, 16.942], [2.166, 4.562, 15.072], [7.259, 1.876, 18.655], [0.788, 9.189, 16.831], [3.89, 2.322, 15.836], [2.944, 8.954, 15.508]]}, "run_times": ["melt and quench of 2 cells with the learned potential PET-MAD, 64 runs (167 atoms): 2,367 to 5,486 s each on 4 vCPUs (AMD EPYC, Intel Xeon).", "r²SCAN relaxation, 128 runs (167 atoms): 151 to 1,305 s each on 16 vCPUs (AMD EPYC, Intel Xeon).", "HSE06 single point, 4 runs (167 atoms): 779 to 1,494 s each on 16 vCPUs (AMD EPYC, Intel Xeon)."]}